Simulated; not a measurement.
{"series": "Responses to fields and strains: AlN with 16 La on cation sites, in a cell of 48 formula units, as a film", "what_changes": "the strain", "about": "These values are gathered from the members' own records, and the series may have further members that aren't given here. A pair of members is compared in the methods that have both. The methods disagree on it if two put it in opposite orders, each by more than any stated margin, and it's otherwise too close to tell if one is within that margin. Signs are counted likewise. A percentage is null where the mean size is within the margin. Agreement between methods doesn't show that they're right.", "quantities": [{"quantity": "the wurtzite phase's static permittivity along c", "methods_and_checks": ["DFT, for one domain at 0 K, from structures that the learned potential PET-MAD proposed. Each functional has its own relaxations. Against measurements, the static permittivity of stress-free cells in r²SCAN+rVV10 had errors of −35 to +15% (9 values) in AlN and its alloys."], "members": [{"member": "-3%", "r²SCAN+rVV10": 18.21, "r²SCAN": 18.59, "PBEsol": 18.83, "LDA": 18.63}, {"member": "-2%", "r²SCAN+rVV10": 17.64, "r²SCAN": 17.81, "PBEsol": 18.51, "LDA": 18.28}, {"member": "-1%", "r²SCAN+rVV10": 17.6, "r²SCAN": 17.78, "PBEsol": 18.52, "LDA": 18.26}, {"member": "0%", "r²SCAN+rVV10": 17.79, "r²SCAN": 18.02, "PBEsol": 18.71, "LDA": 18.4}, {"member": "1%", "r²SCAN+rVV10": 18.16, "r²SCAN": 18.5, "PBEsol": 19.06, "LDA": 18.64}, {"member": "2%", "r²SCAN+rVV10": 18.61, "r²SCAN": 19.06, "PBEsol": 19.54, "LDA": 19.03}, {"member": "3%", "r²SCAN+rVV10": 18.95, "r²SCAN": 19.62, "PBEsol": 19.93, "LDA": 19.39}], "agreement": {"margin": 0.05, "all methods": {"on_each_member's_sign": {"agree": 7, "disagree": 0}, "on_each_pair's_order": {"agree": 19, "disagree": 1, "too_close_to_tell": 1}}, "r²SCAN against r²SCAN+rVV10": {"on_each_member's_sign": {"agree": 7, "disagree": 0}, "on_each_pair's_order": {"agree": 19, "disagree": 0, "too_close_to_tell": 2}, "mean_difference": 0.346, "mean_absolute_difference_as_percent_of_the_mean_size": 1.9, "mean_absolute_difference_in_changes_between_members_as_percent_of_their_mean_size": 34.2}, "PBEsol against r²SCAN+rVV10": {"on_each_member's_sign": {"agree": 7, "disagree": 0}, "on_each_pair's_order": {"agree": 19, "disagree": 0, "too_close_to_tell": 2}, "mean_difference": 0.877, "mean_absolute_difference_as_percent_of_the_mean_size": 4.8, "mean_absolute_difference_in_changes_between_members_as_percent_of_their_mean_size": 19.0}, "LDA against r²SCAN+rVV10": {"on_each_member's_sign": {"agree": 7, "disagree": 0}, "on_each_pair's_order": {"agree": 19, "disagree": 0, "too_close_to_tell": 2}, "mean_difference": 0.524, "mean_absolute_difference_as_percent_of_the_mean_size": 2.9, "mean_absolute_difference_in_changes_between_members_as_percent_of_their_mean_size": 20.7}}}, {"quantity": "the wurtzite phase's e33, in C/m²", "methods_and_checks": ["DFT, for one domain at 0 K, from structures that the learned potential PET-MAD proposed. Each functional has its own relaxations. Against measurements, the constants e of stress-free cells in r²SCAN+rVV10 had errors of −13 to +24% (14 values) in AlN and its alloys."], "members": [{"member": "-3%", "r²SCAN+rVV10": 0.32, "r²SCAN": 0.05, "PBEsol": 0.58, "LDA": 0.68}, {"member": "-2%", "r²SCAN+rVV10": 0.76, "r²SCAN": 0.66, "PBEsol": 0.88, "LDA": 0.96}, {"member": "-1%", "r²SCAN+rVV10": 0.99, "r²SCAN": 0.91, "PBEsol": 1.11, "LDA": 1.18}, {"member": "0%", "r²SCAN+rVV10": 1.15, "r²SCAN": 1.08, "PBEsol": 1.3, "LDA": 1.36}, {"member": "1%", "r²SCAN+rVV10": 1.25, "r²SCAN": 1.19, "PBEsol": 1.42, "LDA": 1.48}, {"member": "2%", "r²SCAN+rVV10": 1.33, "r²SCAN": 1.26, "PBEsol": 1.51, "LDA": 1.56}, {"member": "3%", "r²SCAN+rVV10": 1.41, "r²SCAN": 1.51, "PBEsol": 1.59, "LDA": 1.64}], "agreement": {"margin": 0.015, "all methods": {"on_each_member's_sign": {"agree": 7, "disagree": 0}, "on_each_pair's_order": {"agree": 21, "disagree": 0}}, "r²SCAN against r²SCAN+rVV10": {"on_each_member's_sign": {"agree": 7, "disagree": 0}, "on_each_pair's_order": {"agree": 21, "disagree": 0}, "mean_difference": -0.0786, "mean_absolute_difference_as_percent_of_the_mean_size": 10.4, "mean_absolute_difference_in_changes_between_members_as_percent_of_their_mean_size": 25.7}, "PBEsol against r²SCAN+rVV10": {"on_each_member's_sign": {"agree": 7, "disagree": 0}, "on_each_pair's_order": {"agree": 21, "disagree": 0}, "mean_difference": 0.169, "mean_absolute_difference_as_percent_of_the_mean_size": 16.4, "mean_absolute_difference_in_changes_between_members_as_percent_of_their_mean_size": 12.2}, "LDA against r²SCAN+rVV10": {"on_each_member's_sign": {"agree": 7, "disagree": 0}, "on_each_pair's_order": {"agree": 21, "disagree": 0}, "mean_difference": 0.236, "mean_absolute_difference_as_percent_of_the_mean_size": 22.9, "mean_absolute_difference_in_changes_between_members_as_percent_of_their_mean_size": 12.6}}}, {"quantity": "the wurtzite phase's d33 with its plane clamped, in pm/V", "methods_and_checks": ["DFT, for one domain at 0 K, from structures that the learned potential PET-MAD proposed. Each functional has its own relaxations. Against measurements, the constants d of stress-free cells in r²SCAN+rVV10 had errors of −22 to +28% (9 values) in AlN and its alloys."], "members": [{"member": "-3%", "r²SCAN+rVV10": 1.41, "r²SCAN": 0.27, "PBEsol": 2.43, "LDA": 2.65}, {"member": "-2%", "r²SCAN+rVV10": 3.1, "r²SCAN": 2.79, "PBEsol": 3.69, "LDA": 3.8}, {"member": "-1%", "r²SCAN+rVV10": 4.06, "r²SCAN": 3.83, "PBEsol": 4.76, "LDA": 4.8}, {"member": "0%", "r²SCAN+rVV10": 4.81, "r²SCAN": 4.61, "PBEsol": 5.76, "LDA": 5.74}, {"member": "1%", "r²SCAN+rVV10": 5.38, "r²SCAN": 5.17, "PBEsol": 6.55, "LDA": 6.47}, {"member": "2%", "r²SCAN+rVV10": 5.83, "r²SCAN": 5.61, "PBEsol": 7.11, "LDA": 6.97}, {"member": "3%", "r²SCAN+rVV10": 6.39, "r²SCAN": 6.98, "PBEsol": 7.7, "LDA": 7.54}], "agreement": {"margin": 0.05, "all methods": {"on_each_member's_sign": {"agree": 7, "disagree": 0}, "on_each_pair's_order": {"agree": 21, "disagree": 0}}, "r²SCAN against r²SCAN+rVV10": {"on_each_member's_sign": {"agree": 7, "disagree": 0}, "on_each_pair's_order": {"agree": 21, "disagree": 0}, "mean_difference": -0.246, "mean_absolute_difference_as_percent_of_the_mean_size": 9.4, "mean_absolute_difference_in_changes_between_members_as_percent_of_their_mean_size": 25.0}, "PBEsol against r²SCAN+rVV10": {"on_each_member's_sign": {"agree": 7, "disagree": 0}, "on_each_pair's_order": {"agree": 21, "disagree": 0}, "mean_difference": 1.0, "mean_absolute_difference_as_percent_of_the_mean_size": 22.7, "mean_absolute_difference_in_changes_between_members_as_percent_of_their_mean_size": 16.3}, "LDA against r²SCAN+rVV10": {"on_each_member's_sign": {"agree": 7, "disagree": 0}, "on_each_pair's_order": {"agree": 21, "disagree": 0}, "mean_difference": 0.999, "mean_absolute_difference_as_percent_of_the_mean_size": 22.6, "mean_absolute_difference_in_changes_between_members_as_percent_of_their_mean_size": 12.2}}}, {"quantity": "the wurtzite phase's thickness coupling kt², in %", "methods_and_checks": ["DFT, for one domain at 0 K, from structures that the learned potential PET-MAD proposed. Each functional has its own relaxations. Against measurements, the coupling of stress-free cells in r²SCAN+rVV10 had errors of −4 to +94% (7 values) in AlN and its alloys."], "members": [{"member": "-3%", "r²SCAN+rVV10": 0.3, "r²SCAN": 0.0, "PBEsol": 0.8, "LDA": 1.1}, {"member": "-2%", "r²SCAN+rVV10": 1.5, "r²SCAN": 1.2, "PBEsol": 1.9, "LDA": 2.2}, {"member": "-1%", "r²SCAN+rVV10": 2.5, "r²SCAN": 2.2, "PBEsol": 3.1, "LDA": 3.4}, {"member": "0%", "r²SCAN+rVV10": 3.4, "r²SCAN": 3.0, "PBEsol": 4.3, "LDA": 4.6}, {"member": "1%", "r²SCAN+rVV10": 4.0, "r²SCAN": 3.6, "PBEsol": 5.2, "LDA": 5.5}, {"member": "2%", "r²SCAN+rVV10": 4.5, "r²SCAN": 4.0, "PBEsol": 5.8, "LDA": 6.1}, {"member": "3%", "r²SCAN+rVV10": 5.1, "r²SCAN": 5.7, "PBEsol": 6.5, "LDA": 6.7}], "agreement": {"margin": 0.15, "all methods": {"on_each_member's_sign": {"agree": 6, "disagree": 0, "too_close_to_tell": 1}, "on_each_pair's_order": {"agree": 21, "disagree": 0}}, "r²SCAN against r²SCAN+rVV10": {"on_each_member's_sign": {"agree": 6, "disagree": 0, "too_close_to_tell": 1}, "on_each_pair's_order": {"agree": 21, "disagree": 0}, "mean_difference": -0.229, "mean_absolute_difference_as_percent_of_the_mean_size": 13.1, "mean_absolute_difference_in_changes_between_members_as_percent_of_their_mean_size": 16.4}, "PBEsol against r²SCAN+rVV10": {"on_each_member's_sign": {"agree": 7, "disagree": 0}, "on_each_pair's_order": {"agree": 21, "disagree": 0}, "mean_difference": 0.9, "mean_absolute_difference_as_percent_of_the_mean_size": 29.6, "mean_absolute_difference_in_changes_between_members_as_percent_of_their_mean_size": 23.7}, "LDA against r²SCAN+rVV10": {"on_each_member's_sign": {"agree": 7, "disagree": 0}, "on_each_pair's_order": {"agree": 21, "disagree": 0}, "mean_difference": 1.19, "mean_absolute_difference_as_percent_of_the_mean_size": 39.0, "mean_absolute_difference_in_changes_between_members_as_percent_of_their_mean_size": 22.4}}}, {"quantity": "the wurtzite phase's C33, in GPa", "methods_and_checks": ["DFT, for one domain at 0 K, from structures that the learned potential PET-MAD proposed. Each functional has its own relaxations. Against measurements, the stiffness of stress-free cells in r²SCAN+rVV10 had errors of −16 to +14% (19 values) in AlN and its alloys."], "members": [{"member": "-3%", "r²SCAN+rVV10": 226.0, "r²SCAN": 200.0, "PBEsol": 239.0, "LDA": 255.0}, {"member": "-2%", "r²SCAN+rVV10": 244.0, "r²SCAN": 236.0, "PBEsol": 239.0, "LDA": 253.0}, {"member": "-1%", "r²SCAN+rVV10": 244.0, "r²SCAN": 238.0, "PBEsol": 233.0, "LDA": 246.0}, {"member": "0%", "r²SCAN+rVV10": 239.0, "r²SCAN": 234.0, "PBEsol": 225.0, "LDA": 238.0}, {"member": "1%", "r²SCAN+rVV10": 233.0, "r²SCAN": 229.0, "PBEsol": 217.0, "LDA": 229.0}, {"member": "2%", "r²SCAN+rVV10": 228.0, "r²SCAN": 225.0, "PBEsol": 212.0, "LDA": 223.0}, {"member": "3%", "r²SCAN+rVV10": 221.0, "r²SCAN": 216.0, "PBEsol": 207.0, "LDA": 218.0}], "agreement": {"margin": 1.5, "all methods": {"on_each_member's_sign": {"agree": 7, "disagree": 0}, "on_each_pair's_order": {"agree": 14, "disagree": 7}}, "r²SCAN against r²SCAN+rVV10": {"on_each_member's_sign": {"agree": 7, "disagree": 0}, "on_each_pair's_order": {"agree": 19, "disagree": 1, "too_close_to_tell": 1}, "mean_difference": -8.14, "mean_absolute_difference_as_percent_of_the_mean_size": 3.5, "mean_absolute_difference_in_changes_between_members_as_percent_of_their_mean_size": 67.2}, "PBEsol against r²SCAN+rVV10": {"on_each_member's_sign": {"agree": 7, "disagree": 0}, "on_each_pair's_order": {"agree": 15, "disagree": 4, "too_close_to_tell": 2}, "mean_difference": -9.0, "mean_absolute_difference_as_percent_of_the_mean_size": 5.4, "mean_absolute_difference_in_changes_between_members_as_percent_of_their_mean_size": 96.6}, "LDA against r²SCAN+rVV10": {"on_each_member's_sign": {"agree": 7, "disagree": 0}, "on_each_pair's_order": {"agree": 15, "disagree": 5, "too_close_to_tell": 1}, "mean_difference": 3.86, "mean_absolute_difference_as_percent_of_the_mean_size": 3.2, "mean_absolute_difference_in_changes_between_members_as_percent_of_their_mean_size": 114.7}}}]}